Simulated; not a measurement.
{"formula": "AgPbOBr", "space_group": "P4/nmm", "property": "effective masses", "method": {"name": "r²SCAN+rVV10 without spin–orbit coupling or phonons, as the bare bands' conductivity masses, averaged over each edge's carriers at 300 K", "program": "The DFT code and BoltzTraP2 26.3.1"}, "notes": ["A carrier's mass is the harmonic mean over directions.", "The distance to the next band is the least at one k-point, among the states within 0.1 eV of the edge.", "Spin–orbit coupling on its heavy atoms can change the masses markedly.", "The remaining notes are on the crystal's structure and ground state.", "r²SCAN+rVV10 puts Cu's and Ag's filled d levels too high, so such a compound's gap is typically 0.8 to 1.5 eV too narrow, and can close."], "caution": "Some of these results are doubtful; see the notes after them.", "structure": {"origin_choice": 2, "cell": {"a": 3.914, "c": 13.8}, "sites": [["Ag", "2c", 0.25, 0.25, 0.4228], ["Pb", "2c", 0.25, 0.25, 0.9118], ["O", "2a", 0.75, 0.25, 0], ["Br", "2c", 0.25, 0.25, 0.6247]], "relaxed_in": "r²SCAN+rVV10", "starting_structure": "a calculated one from the Materials Project"}, "values": {"electron_mass_mₑ": 0.29, "electron_masses_by_direction_mₑ": {"in the ab plane": 0.28, "along c": 0.32}, "electron_density_of_states_mass_mₑ": 0.28, "effective_density_of_conduction_states_at_300_K_per_cm3": 3.7e+18, "conduction_bottom_at": "Γ", "distance_to_the_next_conduction_band_eV": 0.99, "hole_mass_mₑ": 1.6, "hole_masses_by_direction_mₑ": {"in the ab plane": 6.2, "along c": 0.65}, "hole_density_of_states_mass_mₑ": 3.4, "effective_density_of_valence_states_at_300_K_per_cm3": 1.6e+20, "valence_top_at": "Γ", "distance_to_the_next_valence_band_eV": 0.74}, "ground_state": {"method": "r²SCAN+rVV10", "program": "dft", "energy_above_hull_meV_per_atom": 86, "magnetic_order": "none"}, "notes_on_the_results": {"notes": ["The gap of these bands, 0.68 eV, is well under HSE06's with spin–orbit coupling, 1.28, so a light band's mass is probably too light."], "on_the_method": {"known_error": "These bands' gap is far from HSE06's, which our tests don't cover, and a light band's mass can then be off by a factor of two or more."}}, "run_times": {"this_property": ["r²SCAN+rVV10 single point with band energies (8 atoms, 128 k-points, bands at 40 k-points): 11 s on 4 vCPUs (AMD EPYC).", "r²SCAN+rVV10 single point with band energies, 5 runs (8 atoms, 128 k-points): from 6 s (bands at 81 k-points) to 14 s (bands at 320 k-points) on 16 vCPUs (AMD EPYC), summing to 53 s.", "BoltzTraP2, band interpolation and Boltzmann transport (8 atoms, 3 bands, 373 irreducible k-points): 9 s on 4 vCPUs (AMD EPYC).", "Together these used 15 vCPU-minutes."]}}